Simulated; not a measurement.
{"formula": "Rb2SnBr3Cl", "space_group": "Immm", "property": "band gap", "method": {"name": "HSE06, without phonons or spin–orbit coupling, but for the values that name the coupling", "program": "dft", "known_error": "In our tests on 31 oxides and halides of Zn, Cd, Ga, In, Ge, Sn or Sb, HSE06's gap was nearly always narrower than the measured one, by 0.55 eV on average."}, "notes": ["The change that spin–orbit coupling makes to the gap is from HSE06 made self-consistent with it.", "If this is a halide perovskite, its gap with the coupling is far too narrow: in our tests by 0.5 eV with germanium, and in static cubic cells by 1.1 to 2.1 with tin and 1.5 with lead.", "Coordinates of k are in the reciprocal axes of the conventional cell."], "structure": {"cell": {"a": 5.463, "b": 5.696, "c": 17.275}, "sites": [["Rb", "4i", 0, 0, 0.3632], ["Sn", "2a", 0, 0, 0], ["Br", "2d", 0.5, 0, 0.5], ["Br", "4i", 0, 0, 0.1698], ["Cl", "2b", 0, 0.5, 0.5]], "relaxed_in": "r²SCAN+rVV10", "starting_structure": "a calculated one from the Alexandria database"}, "values": {"band_gap_eV": 1.58, "gap_type": "direct", "valence_top_at": "zone-boundary point k = (0.5, 0.5, 0)", "conduction_bottom_at": "zone-boundary point k = (0.5, 0.5, 0)", "least_direct_gap_eV": 1.58, "band_gap_with_spin_orbit_eV": 1.45, "least_direct_gap_with_spin_orbit_eV": 1.45}, "ground_state": {"method": "r²SCAN+rVV10", "program": "dft", "energy_above_hull_meV_per_atom": 65, "band_gap_eV": 1.24, "band_gap_with_spin_orbit_eV": 1.12, "magnetic_order": "none"}, "run_times": {"this_property": ["HSE06 single point with band energies, 2 runs (7 atoms, bands at 1 k-point): 10 s (15 k-points) and 12 s (64 k-points) on 16 vCPUs (Intel Xeon).", "HSE06+SOC single point with band energies (7 atoms, 15 k-points, bands at 1 k-point): 55 s on 16 vCPUs (Intel Xeon).", "Together these used 21 vCPU-minutes."]}}